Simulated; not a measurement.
{"formula": "La2Cu3AgAs4", "space_group": "P-4m2", "property": "electric field gradients and quadrupole couplings", "method": {"name": "r²SCAN", "program": "dft", "known_error": "In our tests on 74 crystals, 83 quadrupole couplings of various elements lay typically 10% from the measured ones, and within 25% four times in five, though small ones can be far off."}, "notes": ["The gradients are for atoms at rest. Vzz is the tensor's principal value of largest size. A coupling is the size of eQVzz/h, for the isotope's tabulated quadrupole moment Q (Stone, IAEA, INDC(NDS)-0833, 2021). A site's number counts its element's sites in the structure's order."], "caution": "Some of these results are doubtful; see the notes after them.", "structure": {"cell": {"a": 4.419, "c": 9.885}, "sites": [["La", "2g", 0, 0.5, 0.2617], ["Cu", "1a", 0, 0, 0], ["Cu", "2g", 0, 0.5, 0.6131], ["Ag", "1b", 0.5, 0.5, 0], ["As", "1c", 0.5, 0.5, 0.5], ["As", "1d", 0, 0, 0.5], ["As", "2g", 0, 0.5, 0.8541]], "relaxed_in": "r²SCAN", "starting_structure": "a calculated one from the Alexandria database"}, "values": {"sites": {"La": {"Vzz_1e21_V_per_m2": 0.72, "asymmetry": 0.08, "isotope": "139La", "quadrupole_coupling_size_MHz": 3.59, "highest_NQR_line_MHz": 0.77}, "Cu1": {"Vzz_1e21_V_per_m2": 0.02}, "Cu2": {"Vzz_1e21_V_per_m2": -0.53, "asymmetry": 0.25, "Vzz_axis": "along c (towards a neighbouring As)", "isotope": "63Cu", "quadrupole_coupling_size_MHz": 2.81, "highest_NQR_line_MHz": 1.42}, "Ag": {"Vzz_1e21_V_per_m2": -0.32, "asymmetry": 0.0}, "As1": {"Vzz_1e21_V_per_m2": -13.2, "asymmetry": 0.0, "isotope": "75As", "quadrupole_coupling_size_MHz": 99.3, "highest_NQR_line_MHz": 49.6}, "As2": {"Vzz_1e21_V_per_m2": -13.0, "asymmetry": 0.0, "isotope": "75As", "quadrupole_coupling_size_MHz": 98.1, "highest_NQR_line_MHz": 49.1}, "As3": {"Vzz_1e21_V_per_m2": 2.0, "asymmetry": 0.65, "isotope": "75As", "quadrupole_coupling_size_MHz": 15.0, "highest_NQR_line_MHz": 8.02}}}, "ground_state": {"method": "r²SCAN", "program": "dft", "energy_above_hull_meV_per_atom": 78, "magnetic_order": "none"}, "notes_on_the_results": {"notes": ["At Cu1, a coarser mesh of k-points changes the gradient by 28%.", "By Löwdin's projections, Cu1's d orbitals hold 9.79 electrons, and dxy + dx²−y² − (dxz + dyz)/2 − dz² is +0.02, with z along the axis of Vzz; Cu2's d orbitals hold 9.70 electrons, and dxy + dx²−y² − (dxz + dyz)/2 − dz² is 0.00, with z along the axis of Vzz. These counts move charge from anions to cations, so they compare only between sites with like neighbours, and to about 0.03 electron. A positive imbalance makes Vzz more positive, but uneven p orbitals, which aren't counted, often outweigh it.", "At La, Ag, As1, As2 and As3, a coarser mesh of k-points may change the gradient by up to a quarter, or by 0.04 × 10²¹ V/m² where it is small.", "At Cu1 the asymmetry comes out as 0.00, with Vzz along c, and 63Cu's coupling and highest NQR line as 0.101 and 0.05 MHz. Only Vzz is given as a value, and it shows only that the gradient is near zero, since in a metal so small a one may be mostly the k-mesh's noise."]}, "run_times": {"this_property": ["r²SCAN single point with electric field gradients (10 atoms, 2,028 k-points): 36 s on 16 vCPUs (Intel Xeon).", "r²SCAN single point with electric field gradients (10 atoms, 968 k-points): 1.9 min on 4 vCPUs (Intel Xeon).", "r²SCAN single point (10 atoms, 486 k-points): 2.3 min on 4 vCPUs (Intel Xeon).", "Together these used 27 vCPU-minutes."]}}